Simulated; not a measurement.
{"formula": "CsH", "space_group": "Pm-3m", "property": "refractive index and optical absorption", "method": {"name": "r²SCAN+rVV10 by independent particles, moved to HSE06's gap, without excitons, local fields, phonons or spin–orbit coupling", "program": "dft", "known_error": "In our tests on 54 crystals with direct gaps over 1.2 eV, it missed the refractive index measured below the gap by 3% on average, while Abbe numbers were about a quarter too high, and absorption near the edge was often only half the measured."}, "notes": ["The onsets share the error of HSE06's gap. In our tests on 150 semiconductors to which it gave 1 to 4 eV, HSE06 missed the measured gap by 0.3 eV on average, and was up to about 1 eV too narrow in ionic ones.", "The remaining notes are on the crystal's structure and ground state.", "The gap in r²SCAN+rVV10 is typically 20 to 30% too narrow, by our tests."], "values": {"refractive_index_at_long_wavelengths": 1.83, "electronic_permittivity": 3.35, "refractive_index_at_589_nm": 1.9, "abbe_number": 16, "onset_of_direct_absorption_at_1_per_μm_eV": 3.66, "onset_above_band_gap_eV": 0.01, "onset_of_direct_absorption_at_10_per_μm_eV": 4.04, "direct_absorption_at_589_nm_per_μm": 0, "efficiency_of_an_ideal_solar_cell_0.5_μm_thick_by_direct_absorption_percent": 0.7}, "measured": ["Measured on CsH (Fm-3m): refractive index 1.28 (at 589 nm)."], "structure": {"cell": {"a": 3.763}, "sites": [["Cs", "1a", 0, 0, 0], ["H", "1b", 0.5, 0.5, 0.5]], "relaxed_in": "r²SCAN+rVV10", "starting_structure": "a calculated one from the Materials Project"}, "ground_state": {"method": "r²SCAN+rVV10", "program": "dft", "energy_above_hull_meV_per_atom": 0, "magnetic_order": "none"}, "notes_on_the_results": {"notes": ["Every transition is moved up by 0.53 eV, which makes the least direct gap 3.65 eV, as in HSE06. That is also its band gap.", "The transition across r²SCAN+rVV10's least direct gap, at R, is allowed: its Kane energy 2|p|²/m is 8.89 eV, as a mean over polarisations. That is summed over the 3 transitions within about 0.03 eV of the lowest.", "Up to 11 eV, the mean ε₂, smoothed by 0.1 eV, has peaks of 4.8 at 5.9 eV, 2.8 at 7.8 eV and 0.61 at 10.2 eV."]}, "run_times": {"this_property": ["HSE06 single point with band energies (2 atoms, 5×5×5 k-mesh, bands at 2 k-points): 2 s on 16 vCPUs (AMD EPYC).", "r²SCAN+rVV10 single point with independent-particle optics (2 atoms, 500 k-points, 16 bands, k·p interpolation between the k-points): 8 s on 4 vCPUs (AMD EPYC).", "r²SCAN+rVV10 single point with independent-particle optics (2 atoms, 500 k-points, 1 k-point for the optics, 6 empty bands): 3 s on 4 vCPUs (AMD EPYC).", "Together these used 76 vCPU-seconds."]}}